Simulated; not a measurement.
{"formula": "Ca3(BO3)2", "space_group": "P-1", "property": "lattice thermal conductivity", "of": {"temperature_K": 300}, "method": {"name": "harmonic phonons by finite displacements in r²SCAN", "program": "Our DFT code for the forces and phonopy 4.13 for the interpolation, with our own scripts for the force constants and sums", "known_error": "In our tests of r²SCAN, 11 of 136 crystals with a measured structure had an imaginary mode, and in 7 crystals whose lowest mode was at 20i to 73i cm⁻¹, VASP's lay within 9 cm⁻¹ of it."}, "notes": ["Wavevectors q are in the reciprocal axes of the conventional cell.", "The remaining notes are on the crystal's structure and ground state.", "The gap in r²SCAN is typically 20 to 30% too narrow, by our tests."], "values": {"conductivity_W_per_m_K": null}, "structure": {"cell": {"a": 4.981, "b": 5.34, "c": 6.057, "alpha": 112.2, "beta": 93.64, "gamma": 116.71}, "sites": [["Ca", "1a", 0, 0, 0], ["Ca", "2i", 0.2618, 0.4307, 0.6716], ["B", "2i", 0.3293, 0.7713, 0.2524], ["O", "2i", 0.2061, 0.9653, 0.3248], ["O", "2i", 0.2073, 0.5139, 0.3063], ["O", "2i", 0.4598, 0.1948, 0.8827]], "relaxed_in": "r²SCAN", "starting_structure": "a calculated one from the Alexandria database"}, "ground_state": {"method": "r²SCAN", "program": "our DFT code", "energy_above_hull_meV_per_atom": 59, "magnetic_order": "none"}, "notes_on_the_results": {"notes": ["No conductivity was calculated, since the Boltzmann equation needs every phonon to be real.", "There are imaginary modes at 1 of the 8 wavevectors that were calculated. The lowest calculated mode is 55i cm⁻¹ at q = (1/2, 0, 0). It has 61% of its kinetic energy on Ca and 35% on O. So the crystal would distort at 0 K, unless zero-point motion prevents it. Heat can make such a structure stable, which harmonic phonons can't show.", "The remaining notes are on the crystal's structure and ground state.", "The crystal lies 59 meV per atom above another structure of this formula, a measured one (COD 9007607) in space group R-3c."]}, "run_times": {"this_property": ["Our DFT code, r²SCAN single point, 163 runs: from 11 s (11 atoms, 96 k-points) to 35 s (22 atoms, 48 k-points) on 4 vCPUs (Intel Xeon), summing to 65 min.", "Our DFT code, r²SCAN DFPT permittivity and Born charges with their ground state (11 atoms, 80 k-points, further k-points of its own for the field's response): 11 s on 16 vCPUs (Intel Xeon).", "phonopy, phonon spectrum and thermal properties from given force constants (11 atoms): 8 s on 4 vCPUs (AMD EPYC).", "phonopy, phonon density of states from given force constants (11 atoms): 5 s on 4 vCPUs (AMD EPYC).", "Together these used 4.4 vCPU-hours."]}}